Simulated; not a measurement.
{"material": "amorphous Ti₀.₆Hf₀.₄O₂ on Si", "family": "amorphous insulators on silicon, germanium and other cubic channels", "design": {"channel": "Si", "host": "Ti", "guest": "Hf", "share": 0.4, "nitrogen": 0}, "what": "one cell of amorphous Ti₀.₆Hf₀.₄O₂", "formula": "Hf14Ti21O70", "method": "Quenched from the melt with the learned potential PET-MAD, which also gave the vibrations, and relaxed with its cell in r²SCAN (our DFT code). The gap with vibrations is from one snapshot, so its difference from the gap at rest is noisy. A gap is at Γ. It passes over one filled level for every 20 anions, and up to as many empty ones that are spread over fewer than ten atoms. The optical permittivity is from r²SCAN in VASP.", "check_against_measurements": {"summary": "This method failed its check, against internal photoemission from one group on 12 channels and photoemission from seven groups on silicon. Between channels, a change in the insulator's conduction edge over the channel's valence edge was 0.68 eV off (root mean square), where 0.5 was allowed and predicting no change gives 0.70. A change of insulator was 0.69 eV off for electrons, against 0.64, and 0.87 for holes, against 0.92. Without silica, both were about twice as far off as predicting no change. Against internal photoemission, the conduction edges of insulators other than silica lay 0.5 eV too low on silicon, on average, and 0.5 eV too high on germanium. Barriers for holes were 0.7 eV too high on average, and Al₂O₃'s and HfO₂'s on silicon 0.9 to 2.3 eV too high. Nine of the alloy channels weren't compared, SiGe among them. The channel's gap, which the barrier for electrons subtracts, is unchecked, as are the density, the permittivity and the bonds.", "properties": {}}, "caveats": ["By our own rule, a cell is partly crystallised if its cations' strongest Bragg peak is over half a perfect crystal's. Glassy ones have 0.15 to 0.4 of it, and some lie between.", "The hybrid's gaps of these glasses can miss those of real films by about 2 eV either way. Silica's is 9.9 eV against a measured 8.9 (Afanas'ev and Stesmans, 2000)."], "quench_ps": 14.1, "partly_crystallised": false, "density_g_cm3": 5.521, "optical_permittivity_zz": 4.596, "gap_ev": {"r2scan": 3.49, "hse06": 4.731, "dielectric_dependent_pbe0": 5.183, "dielectric_dependent_pbe0_with_vibrations": 4.698}, "cations": {"Hf": {"anions_around": 6.429, "median_bond_angstrom": 2.092}, "Ti": {"anions_around": 5.381, "median_bond_angstrom": 1.928}}, "largest_force_left_ev_angstrom": 0.035, "structure_from_learned_potential": {"lattice_angstrom": [[11.178, 0.0, 0.0], [0.0, 11.178, 0.0], [0.0, 0.0, 11.178]], "sites_fractional": [["O", 0.8492, 0.0045, 0.837], ["O", 0.603, 0.335, 0.2952], ["O", 0.0615, 0.4276, 0.0784], ["O", 0.4062, 0.6955, 0.9999], ["O", 0.0169, 0.6391, 0.9461], ["O", 0.2098, 0.7112, 0.1269], ["Hf", 0.4723, 0.2129, 0.0582], ["Ti", 0.11, 0.5904, 0.0613], ["Ti", 0.5257, 0.2028, 0.372], ["Hf", 0.6145, 0.9816, 0.1847], ["Hf", 0.263, 0.8004, 0.6841], ["Hf", 0.2388, 0.3788, 0.7461], ["Ti", 0.7622, 0.9671, 0.7078], ["O", 0.5339, 0.5502, 0.1522], ["O", 0.2735, 0.1915, 0.0885], ["O", 0.3975, 0.3713, 0.1368], ["Ti", 0.3362, 0.101, 0.7869], ["O", 0.808, 0.4353, 0.0507], ["O", 0.8739, 0.1224, 0.0431], ["Ti", 0.0063, 0.1945, 0.3422], ["O", 0.4262, 0.5197, 0.5661], ["O", 0.2279, 0.2218, 0.8207], ["Ti", 0.909, 0.4516, 0.1727], ["Hf", 0.1274, 0.8166, 0.2554], ["O", 0.8922, 0.0624, 0.3136], ["O", 0.3795, 0.4576, 0.8224], ["O", 0.3376, 0.5015, 0.3396], ["O", 0.7801, 0.923, 0.1489], ["O", 0.6378, 0.06, 0.8015], ["O", 0.5981, 0.86, 0.3453], ["Ti", 0.7228, 0.7091, 0.836], ["Ti", 0.787, 0.6253, 0.6009], ["O", 0.5952, 0.5718, 0.8962], ["Ti", 0.4879, 0.459, 0.2704], ["O", 0.992, 0.1257, 0.4962], ["O", 0.6175, 0.9778, 0.5808], ["O", 0.559, 0.3561, 0.9811], ["O", 0.4934, 0.8885, 0.0874], ["Hf", 0.6216, 0.2123, 0.6974], ["O", 0.8413, 0.2695, 0.4213], ["O", 0.6312, 0.1111, 0.0568], ["O", 0.6054, 0.8274, 0.8606], ["O", 0.0763, 0.1155, 0.1973], ["Ti", 0.2353, 0.3848, 0.411], ["O", 0.146, 0.9676, 0.3574], ["O", 0.4107, 0.8163, 0.5338], ["O", 0.1868, 0.3533, 0.2561], ["Hf", 0.3757, 0.6482, 0.4458], ["O", 0.0909, 0.4668, 0.772], ["O", 0.3982, 0.292, 0.4097], ["Hf", 0.0174, 0.9453, 0.4871], ["O", 0.2453, 0.6479, 0.5823], ["O", 0.6239, 0.2334, 0.5091], ["Ti", 0.3757, 0.7836, 0.1455], ["O", 0.1155, 0.8406, 0.586], ["O", 0.61, 0.3892, 0.7344], ["O", 0.4304, 0.1302, 0.9106], ["O", 0.7376, 0.6972, 0.2069], ["O", 0.4129, 0.062, 0.4397], ["O", 0.7568, 0.7047, 0.4625], ["Hf", 0.0884, 0.6603, 0.4931], ["O", 0.3393, 0.9222, 0.8147], ["O", 0.998, 0.8724, 0.1335], ["O", 0.4316, 0.1785, 0.6703], ["O", 0.2769, 0.9193, 0.1875], ["O", 0.1941, 0.1918, 0.3976], ["Ti", 0.4519, 0.8106, 0.8855], ["Ti", 0.6532, 0.6989, 0.3402], ["Ti", 0.7539, 0.1094, 0.9246], ["Ti", 0.3055, 0.1606, 0.5353], ["O", 0.9586, 0.633, 0.6205], ["O", 0.647, 0.0777, 0.3421], ["Hf", 0.5067, 0.5401, 0.7142], ["Ti", 0.8592, 0.7607, 0.1212], ["O", 0.4543, 0.1209, 0.2199], ["Hf", 0.2533, 0.0887, 0.2462], ["O", 0.8223, 0.5612, 0.8051], ["Hf", 0.4446, 0.5067, 0.0012], ["O", 0.8032, 0.7962, 0.7259], ["O", 0.8047, 0.7396, 0.978], ["O", 0.6418, 0.6518, 0.6779], ["Hf", 0.716, 0.4294, 0.8985], ["O", 0.1418, 0.7155, 0.78], ["O", 0.2449, 0.3198, 0.5792], ["Ti", 0.7363, 0.391, 0.4117], ["O", 0.5608, 0.5672, 0.3866], ["O", 0.9774, 0.6251, 0.173], ["O", 0.1154, 0.4846, 0.449], ["O", 0.7505, 0.255, 0.854], ["O", 0.8469, 0.9482, 0.5491], ["O", 0.997, 0.7873, 0.3872], ["Ti", 0.2161, 0.35, 0.1045], ["O", 0.7791, 0.1396, 0.6475], ["O", 0.2444, 0.0523, 0.6309], ["O", 0.8074, 0.4835, 0.3065], ["Ti", 0.9293, 0.0276, 0.1541], ["Ti", 0.5145, 0.9303, 0.4747], ["Hf", 0.7806, 0.1057, 0.472], ["O", 0.9544, 0.3123, 0.2431], ["O", 0.2151, 0.7075, 0.3687], ["O", 0.7604, 0.4752, 0.5499], ["O", 0.2573, 0.4968, 0.0213], ["O", 0.4113, 0.7072, 0.7642], ["O", 0.4315, 0.7284, 0.2804], ["Ti", 0.0183, 0.6092, 0.7847]]}, "structure_after_r2scan": {"lattice_angstrom": [[10.9, 0.051, -0.187], [0.051, 10.959, -0.106], [-0.187, -0.106, 11.646]], "sites_fractional": [["O", 0.865, 0.0138, 0.8352], ["O", 0.5978, 0.3371, 0.2947], ["O", 0.0594, 0.4196, 0.0858], ["O", 0.3879, 0.7007, 0.9897], ["O", 0.0357, 0.64, 0.9388], ["O", 0.2236, 0.6827, 0.1417], ["Hf", 0.4753, 0.2085, 0.0578], ["Ti", 0.1133, 0.581, 0.0574], ["Ti", 0.5337, 0.2077, 0.3775], ["Hf", 0.621, 0.9914, 0.1984], ["Hf", 0.2517, 0.8166, 0.6708], ["Hf", 0.2254, 0.3745, 0.7399], ["Ti", 0.7782, 0.9762, 0.706], ["O", 0.4916, 0.5829, 0.1458], ["O", 0.278, 0.1785, 0.0893], ["O", 0.4001, 0.3698, 0.1365], ["Ti", 0.3352, 0.1, 0.7846], ["O", 0.7979, 0.4422, 0.0582], ["O", 0.8808, 0.1144, 0.0429], ["Ti", 0.0077, 0.1978, 0.3428], ["O", 0.4398, 0.5227, 0.5593], ["O", 0.2154, 0.2135, 0.8082], ["Ti", 0.9105, 0.4489, 0.1722], ["Hf", 0.1331, 0.8004, 0.2515], ["O", 0.9055, 0.0562, 0.3171], ["O", 0.3706, 0.4569, 0.8119], ["O", 0.3459, 0.4952, 0.3448], ["O", 0.7872, 0.9266, 0.1594], ["O", 0.6458, 0.0546, 0.7958], ["O", 0.6001, 0.8823, 0.3494], ["Ti", 0.7204, 0.7144, 0.8421], ["Ti", 0.773, 0.6429, 0.5987], ["O", 0.587, 0.5732, 0.896], ["Ti", 0.4827, 0.4704, 0.2616], ["O", 0.9932, 0.1322, 0.4928], ["O", 0.6191, 0.9898, 0.5818], ["O", 0.5552, 0.3588, 0.9835], ["O", 0.5121, 0.8651, 0.1219], ["Hf", 0.6226, 0.2107, 0.6974], ["O", 0.8423, 0.2839, 0.4183], ["O", 0.6317, 0.1037, 0.0563], ["O", 0.5942, 0.8254, 0.8741], ["O", 0.0859, 0.1131, 0.2025], ["Ti", 0.2382, 0.3731, 0.4107], ["O", 0.1573, 0.9558, 0.3532], ["O", 0.4087, 0.816, 0.5398], ["O", 0.195, 0.3422, 0.257], ["Hf", 0.3673, 0.6495, 0.4561], ["O", 0.0832, 0.4789, 0.7572], ["O", 0.3978, 0.285, 0.4287], ["Hf", 0.0099, 0.9442, 0.463], ["O", 0.2355, 0.6488, 0.5815], ["O", 0.6237, 0.2339, 0.5163], ["Ti", 0.3975, 0.7567, 0.1549], ["O", 0.1048, 0.8387, 0.5646], ["O", 0.6117, 0.3889, 0.7398], ["O", 0.4308, 0.138, 0.906], ["O", 0.7337, 0.7029, 0.2143], ["O", 0.413, 0.0574, 0.4328], ["O", 0.7257, 0.725, 0.4724], ["Hf", 0.0744, 0.6551, 0.4878], ["O", 0.328, 0.9248, 0.8134], ["O", 0.0052, 0.869, 0.1318], ["O", 0.4302, 0.177, 0.6717], ["O", 0.2878, 0.8995, 0.1909], ["O", 0.1941, 0.1863, 0.399], ["Ti", 0.4346, 0.8025, 0.8759], ["Ti", 0.6398, 0.711, 0.335], ["Ti", 0.7588, 0.1047, 0.9255], ["Ti", 0.3071, 0.1539, 0.5364], ["O", 0.9475, 0.6403, 0.6151], ["O", 0.666, 0.0965, 0.343], ["Hf", 0.5014, 0.5388, 0.7135], ["Ti", 0.8564, 0.7614, 0.1265], ["O", 0.4609, 0.1192, 0.2219], ["Hf", 0.2633, 0.0728, 0.2523], ["O", 0.8221, 0.5639, 0.8196], ["Hf", 0.4353, 0.5059, 0.9911], ["O", 0.8016, 0.8015, 0.7352], ["O", 0.8033, 0.7431, 0.985], ["O", 0.637, 0.6561, 0.6902], ["Hf", 0.716, 0.4326, 0.9017], ["O", 0.1253, 0.7406, 0.7659], ["O", 0.239, 0.3132, 0.5799], ["Ti", 0.7397, 0.4186, 0.4002], ["O", 0.5934, 0.5491, 0.3653], ["O", 0.9797, 0.6273, 0.1619], ["O", 0.1138, 0.4756, 0.4451], ["O", 0.7522, 0.2534, 0.8637], ["O", 0.8531, 0.9543, 0.5517], ["O", 0.988, 0.781, 0.3706], ["Ti", 0.2187, 0.3361, 0.1089], ["O", 0.7893, 0.151, 0.6533], ["O", 0.255, 0.0313, 0.6224], ["O", 0.8355, 0.4997, 0.3119], ["Ti", 0.9386, 0.0257, 0.1566], ["Ti", 0.5152, 0.9282, 0.4806], ["Hf", 0.7905, 0.1235, 0.4818], ["O", 0.9418, 0.3013, 0.2347], ["O", 0.2076, 0.693, 0.3716], ["O", 0.7527, 0.4897, 0.5432], ["O", 0.2503, 0.4734, 0.0061], ["O", 0.398, 0.7056, 0.7539], ["O", 0.4476, 0.7241, 0.3108], ["Ti", 0.0113, 0.6252, 0.7805]]}, "run_times": ["r²SCAN and HSE06 on the channel's crystal in our DFT code (8 atoms): 26 s on 16 vCPUs (Intel Xeon).", "melt, quench and vibrations of the glass with PET-MAD, 6 runs (105 atoms): 894 to 1,101 s each on 4 vCPUs (Intel Xeon).", "r²SCAN relaxation of the glass in our DFT code, 6 runs (105 atoms): 194 to 494 s each on 16 vCPUs (AMD EPYC).", "levels of the glass in our DFT code, once with HSE06 and twice with dielectric-dependent PBE0, 6 runs (105 atoms): 345 to 821 s each on 16 vCPUs (AMD EPYC, Intel Xeon).", "melt and quench of the insulator on the channel with PET-MAD, 10 runs (218 atoms): 534 to 1,273 s each on 16 vCPUs (AMD EPYC, Intel Xeon).", "r²SCAN relaxation of the stack in our DFT code, 10 runs (218 atoms): 146 to 523 s each on 16 vCPUs (AMD EPYC, Intel Xeon)."]}